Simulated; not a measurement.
{"property": "capture of carriers at a defect's level", "host": "β-Si₃N₄", "formula": "Si3N4", "space_group": "P6_3/m", "defect": "N on a site of Si", "symbol": "N_Si", "level": "(-2/-3)", "series": ["Capture at the levels of N_Si in β-Si₃N₄", "Capture at the (-2/-3) level of N_Si in β-Si₃N₄, alone and with a neighbouring defect", "Capture at the (-2/-3) level of defects on a site of Si in β-Si₃N₄", "Capture at the (-2/-3) level of N on a cation's site, in several hosts"], "method": "Every value is calculated by DFT, and not measured, in our plane-wave PAW DFT code. Each is under its method's name: the screened hybrid HSE06; DD-r²SCAN, which is r²SCAN with a share of 1/ε∞ = 0.248 of unscreened exact exchange; the middle-range hybrid HISS; or plain r²SCAN, whose gap is too narrow. The cell has 168 sites, on r²SCAN's lattice, with one mean-value k-point and smooth cutoffs centred on 480 eV (HSE06 and HISS) and 510 eV (DD-r²SCAN and r²SCAN). Each charge's start came from a search of many sites, shapes and spins in r²SCAN and HSE06. HSE06 relaxed those starts. To find two states that a downhill path joins, one charge's structure is then given the other charge and relaxed. Each method relaxed both states at those spins, and followed each along the line through the minima, with closed shells kept unpolarised. Lower electronic states were searched for at both minima's structures, and not at the other points. The points take a looser SCF tolerance than the default, which moved a test's energy by under 0.2 meV. Where the carrier leaves its orbital on the defect, the difference of the two curves is extended as a straight line. Levels have Kumagai and Oba's correction (Phys. Rev. B 89, 195205), and count from that method's own band edges. The ions beyond the cell are added, as a second vibration that a point charge displaces, to the relaxation energies, Huang–Rhys factors, light, barriers and cross-sections. Cross-sections follow Alkauskas, Yan and Van de Walle (Phys. Rev. B 90, 075202), on each method's anharmonic curves. All take HSE06's electron–phonon coupling with the bands within 26 meV of the edge, uncorrected for the cell's charge, and a point charge's Sommerfeld factor at HSE06's harmonic mean mass. That analysis is by our own code. There is no spin–orbit coupling, dispersion term, vibrational entropy or narrowing of the gap by vibrations.", "lab_check": {"result": "This kind missed most of the marks that were set before it was compared with measurements. Only its levels passed. The figures are HSE06's, mostly for Si, Ge and GaN, and no gate oxide or silicon nitride was checked.", "levels": "Passed in HSE06 and DD-r²SCAN, and missed in the other two. 55 of 57 were found, and missed by 0.13 eV on average (10% of the gap), and by up to 0.67. DD-r²SCAN's missed by 0.13, HISS's by 0.18 and r²SCAN's by 0.28. Differences within a host missed by 0.14 eV, which is 90% of their mean size, though those over 0.2 eV had the right sign in 93% of pairs. The only three in oxides (Ga₂O₃ and ZnO) were all about 0.4 eV too shallow (34 to 71% of their depth). HSE06's gaps of GaN and AlN are 8% too narrow, and the other hybrids' 5 to 16% too wide. Oxides' gaps may be further off.", "relaxation_energies": "Missed. 20 were too large by 0.17 eV on average (53% of the measured mean), as an offset and not a factor, and the other hybrids' were larger still. In GaN about 0.07 eV of that comes from how the measured ones are defined. Changes within a host were good to 28%, and those over 0.1 eV had the right sign in 96% of pairs. Ten phonon energies were 37% too low, largely as they leave out the ions beyond the cell.", "light": "Missed. All 16 energies were too low, by 0.45 eV on average (17%; DD-r²SCAN's missed by 12% and HISS's by 11%) and by up to 1.3 in ZnO, though changes over 0.2 eV within a host all had the right sign. Ten widths in GaN were within 11% on average, but their order was unreliable.", "cross_sections": "Missed badly. 30 of 44 got a value. The 16 that release under three times their relaxation energy were off by a median factor of 10, and by up to 10⁵. The other 14 were off by a median factor of about 6,000, and by up to 10¹⁰ or more, nearly all too low, as were all 7 at attractive centres.", "barriers": "Missed. The cross-sections' own had a value for only 11, which missed by 0.02 eV on average, or as much as their size. Of the 16 classical barriers on the curves, 8 were under 0.1 eV, and the rest were 0.12 to 2.3 eV. So a high barrier or a small cross-section here doesn't show that the real capture is slow."}, "known_error": "A random sample, of 69 levels of 25 defects, was repeated in HSE06 in a cell about twice as large, at one k-point. In gaps over 2 eV the levels moved by 0.3% of the gap on average, the relaxation energies by 1.5% of their mean and the barriers by 5% of theirs. In narrower gaps those were 1.3%, 7% and 27%, the last mostly in a few cases. Cross-sections typically moved under twofold, but at worst by over 10⁵ (in Ge). By the later, fuller set of those repeats, about one in nine distances between the minima, and one in seven Huang–Rhys factors, moved by 10% or more. Searching 26 crossings in all coordinates changed their barriers by about 20% of their mean, and lowered 5 by over 0.1 eV. In a small cell, VASP's HSE06 repeated 172 sums of the two relaxation energies to 0.3% of their mean in the wider gaps, and to 0.5% in the narrower. In one more it ended in another electronic state, and was 55% higher. A barrier that rests on an extended curve is rough. Searching 47 defects again, with three times the random moves, found a state that was over 0.1 eV lower at 5 of their 154 stable charges (3%), all in oxides.", "definitions": "Q is the mass-weighted distance along the straight line from the higher charge's minimum (x = 0) to the lower's (x = 1). A charge's relaxation energy is its energy at the other's structure above its own minimum. Its phonon energy is from the cell's curvature along Q about that minimum, and its Huang–Rhys factor counts the phonons in its relaxation. A barrier on the curves is the least classical energy at which the two states meet, with the carrier at its band's edge. Tunnelling or a crossing off the line can make a real activation energy far lower, and a repulsive centre's field adds to it. Marcus's is (released − λ)²/4λ, for the mean relaxation energy λ, where the two are within twofold. A capture is inverted if it releases more than the final charge's relaxation energy. Light's energies are vertical ones, between the level and that band's edge. They're given where they lie in the gap and both charges keep the carrier on the defect, and don't show that it glows. A width is at half height, for a Gaussian. It takes one vibration along the line for all those in the cell, and so is narrower than they would give wherever soft and stiff ones both take part. A cross-section is for direct capture by many phonons alone, into one final structure, and is the coefficient over √(3kT/m), with the density-of-states mass. It leaves out capture through excited or hydrogen-like states, other vibrations, Auger capture and light, so a real one can be far larger. The carrier is taken to be in its band, though many oxides trap holes by themselves. A host's atom between the sites, with an empty site beside it, has sometimes just swung aside by about 1 Å, with its bonds whole. A small v is a vacancy.", "notes_with_values_in_HSE06_unless_they_name_another_method": ["Some of these results are doubtful; see the notes after them."], "band_gap_eV": {"HSE06": 5.77, "DD-r²SCAN": 6.95, "HISS": 6.62, "r²SCAN": 4.99}, "level_above_valence_band_eV": {"HSE06": 3.88, "DD-r²SCAN": 4.52, "HISS": 4.5, "r²SCAN": 3.23}, "distance_between_the_minima_u½Å": {"HSE06": 2.72, "DD-r²SCAN": 2.69, "HISS": 2.7, "r²SCAN": 2.74}, "longest_move_of_an_atom_Å": {"HSE06": 0.5, "DD-r²SCAN": 0.49, "HISS": 0.5, "r²SCAN": 0.5}, "part_of_each_relaxation_energy_from_ions_beyond_the_cell_eV": 0.21, "states": [{"charge": -2, "net_spin_μB": 1, "structure_in_HSE06": "One N lies between the sites, with 2 N at 1.41 to 1.43 Å. A 4-fold site of Si is empty, 1.45 Å from the N.", "relaxation_energy_eV": {"HSE06": 1.99, "DD-r²SCAN": 2.17, "HISS": 2.22, "r²SCAN": 1.7}, "phonon_energy_meV": {"HSE06": 53, "DD-r²SCAN": 54, "HISS": 55, "r²SCAN": 52}, "Huang_Rhys_factor": {"HSE06": 35.0, "DD-r²SCAN": 38.0, "HISS": 38.0, "r²SCAN": 30.0}}, {"charge": -3, "net_spin_μB": 0, "structure_in_HSE06": "One N lies between the sites, with 2 N at 1.48 to 1.56 Å and 1 Si at 1.88 Å. A 4-fold site of Si is empty, 1.78 Å from the N.", "relaxation_energy_eV": {"HSE06": 1.74, "DD-r²SCAN": 1.78, "HISS": 1.81, "r²SCAN": 1.66}, "phonon_energy_meV": {"HSE06": 68, "DD-r²SCAN": 68, "HISS": 71, "r²SCAN": 64}, "Huang_Rhys_factor": {"HSE06": 24.0, "DD-r²SCAN": 25.0, "HISS": 24.0, "r²SCAN": 24.0}}], "electron_capture": {"reaction": "N_Si(-2) + e⁻ → N_Si(-3)", "centre": "repulsive", "energy_released_eV": {"HSE06": 1.89, "DD-r²SCAN": 2.43, "HISS": 2.13, "r²SCAN": 1.76}, "barrier_on_the_curves_eV": {"HSE06": 0.01, "HISS": 0.05, "r²SCAN": 0.0}, "Marcus's_barrier_eV": {"HSE06": 0.0, "DD-r²SCAN": 0.03, "HISS": 0.0, "r²SCAN": 0.0}, "emitted_light_eV": {"HSE06": 0.15, "DD-r²SCAN": 0.65, "HISS": 0.32, "r²SCAN": 0.09}, "its_width_at_0_K_eV": {"DD-r²SCAN": 0.51}, "absorbed_light_that_frees_the_carrier_eV": {"HSE06": 3.87, "DD-r²SCAN": 4.6, "HISS": 4.35, "r²SCAN": 3.46}, "no_cross_section": "No usable electron–phonon coupling was obtained."}, "hole_capture": {"reaction": "N_Si(-3) + h⁺ → N_Si(-2)", "centre": "attractive", "energy_released_eV": {"HSE06": 3.88, "DD-r²SCAN": 4.52, "HISS": 4.5, "r²SCAN": 3.23}, "barrier_rests_on_an_extended_curve_in": "HSE06, DD-r²SCAN, HISS and r²SCAN", "Marcus's_barrier_eV": {"HSE06": 0.55, "DD-r²SCAN": 0.82, "HISS": 0.76, "r²SCAN": 0.36}, "emitted_light_eV": {"HSE06": 1.89, "DD-r²SCAN": 2.35, "HISS": 2.28, "r²SCAN": 1.53}, "its_width_at_0_K_eV": {"DD-r²SCAN": 0.68, "HISS": 0.67}, "absorbed_light_that_frees_the_carrier_eV": {"HSE06": 5.62, "DD-r²SCAN": 6.3, "HISS": 6.31, "r²SCAN": 4.89}, "doubts_on_the_cross_section": "An attractive centre often captures much faster through its hydrogen-like states.", "direct_multiphonon_cross_section_at_300_K_cm²": {"HSE06": 4e-16, "DD-r²SCAN": 1.4e-19, "HISS": 3e-19, "r²SCAN": 6e-15}, "its_range_among_the_hybrids_in_decades": 3.5, "in_HSE06": {"coupling_eV_per_u½Å": 0.2, "coupling_taken_at": "N_Si(-2)", "Sommerfeld_factor_at_300_K": 62.0, "coefficient_at_300_K_cm³_per_s": 4.7e-09, "cross_section_cm²": {"150 K": 4.8e-16, "450 K": 6.5e-16}, "its_activation_energy_near_300_K_eV": 0.01}}, "agreement_between_methods": {"the_level_lies": {"in the gap's upper half": "HSE06, DD-r²SCAN, HISS and r²SCAN"}, "the_lower_barrier_on_the_curves_is": {"the electron's": "HSE06, DD-r²SCAN, HISS and r²SCAN"}, "the_electron's_capture_is": {"inverted": "HSE06, DD-r²SCAN, HISS and r²SCAN"}, "the_hole's_capture_is": {"inverted": "HSE06, DD-r²SCAN, HISS and r²SCAN"}, "range_of_λ_among_the_hybrids_as_percent_of_its_mean": 8}, "atoms_in_HSE06": {"orbital_that_takes_the_carrier": "By Löwdin's projections at x = 0.4 and one k-point, which can make like atoms differ, it has 59% on N1 (mostly p), 12% on N2 (mostly p) and 7% on N3 (mostly p), and 1% on the half of the atoms that is furthest from the defect.", "bonds_and_near_distances_that_change_most_Å_from_-2_to_-3": ["Si1–N1 2.518 → 1.878", "N3–N1 1.426 → 1.564", "Si1–N6 1.711 → 1.844", "Si3–N3 1.785 → 1.699", "N2–N1 1.413 → 1.475", "N2–Si2 1.777 → 1.738"], "columns": "atom | place at x = 0, in Å from the defect's middle | move to x = 1, in Å | moments at x = 0 and 1, in μB | Bader charges likewise", "nearest_atoms": ["N1 | -0.65 0.24 0.20 | -0.25 -0.18 0.39 | 0.58 0.00 | -0.09 -0.59", "N2 | 0.26 0.64 1.21 | 0.03 -0.03 0.05 | 0.14 0.00 | -1.53 -1.65", "N3 | -0.78 -1.16 -0.05 | 0.08 -0.11 -0.15 | 0.08 0.00 | -1.57 -1.69", "N4 | 2.12 -1.35 -0.17 | 0.03 -0.01 -0.01 | 0.01 0.00 | -2.30 -2.30", "N5 | 0.82 0.85 -1.83 | -0.06 -0.03 0.02 | 0.03 0.00 | -2.28 -2.30", "Si1 | -1.61 -1.81 1.32 | 0.09 0.22 -0.06 | 0.03 0.00 | 3.18 3.19", "Si2 | 0.39 2.41 1.19 | -0.01 -0.06 0.00 | 0.02 0.00 | 3.17 3.17", "Si3 | -1.50 -1.67 -1.60 | 0.00 -0.01 -0.04 | 0.02 0.00 | 3.17 3.17", "N6 | -1.78 -3.51 1.27 | 0.02 0.10 0.02 | 0.00 0.00 | -2.40 -2.38"]}, "curves_in_HSE06": {"columns": "x | Q in u½Å | the cell's energy in eV above its own minimum, of N_Si(-2) | of N_Si(-3). Brackets mark a point that the curve leaves out, as one charge's electrons are changing their state there or before it, and a dash one that wasn't obtained.", "points": ["-0.90 | -2.45 | 2.600 | 4.766", "-0.68 | -1.85 | 1.413 | 3.550", "-0.46 | -1.26 | 0.624 | 2.675", "-0.26 | -0.69 | 0.176 | 2.064", "0.00 | 0.00 | 0.000 | 1.529", "0.20 | 0.54 | 0.090 | 1.173", "0.40 | 1.09 | 0.332 | 0.810", "0.60 | 1.63 | 0.704 | 0.442", "0.80 | 2.17 | 1.202 | 0.134", "1.00 | 2.72 | (1.780) | 0.000", "1.22 | 3.30 | (2.068) | 0.220", "1.35 | 3.66 | – | 0.632", "1.49 | 4.06 | – | 1.438", "1.63 | 4.44 | – | 2.646"]}, "host_crystal": {"primitive_cell_Å": ["0.0000 0.0000 -2.9061", "3.8027 -6.5865 0.0000", "-7.6055 0.0000 0.0000"], "supercell_matrix": [[0, 2, 1], [0, 1, -1], [-4, -1, 0]], "nearest_image_Å": 13.2, "means_over_directions_in_r²SCAN": {"optical_permittivity": 4.02, "static_permittivity": 7.75, "mean_longitudinal_optical_phonon_meV": 130}, "masses_of_one_band_and_valley_in_HSE06": {"electron": {"density_of_states": 0.71, "harmonic_mean": 0.47}, "hole": {"density_of_states": 1.0, "harmonic_mean": 0.96}}}, "notes_on_the_results": {"notes_with_values_in_HSE06_unless_they_name_another_method": ["In HSE06 and r²SCAN the carrier changes its orbital on the defect between the minima. The curves keep to one orbital, so barriers beyond that change are less sure."]}, "run_times": ["HSE06 relaxation and search for lower electronic states in our DFT code, 2 runs (168 atoms): 18 to 21 s each on one H200.", "HSE06 relaxation and search for lower electronic states in our DFT code (168 atoms): 17 s on one H100.", "HSE06 in our DFT code: both charges' relaxations, the points of both curves, and the searches for lower electronic states (168 atoms): 132 s on one H200.", "HSE06 relaxation of the perfect supercell, and band edges in the primitive cell, in our DFT code (168 atoms): 27 s on one H200.", "HSE06 electron–phonon couplings with the band edges in our DFT code (168 atoms): 91 s on one H200.", "DD-r²SCAN in our DFT code: both charges' relaxations, the points of both curves, and the searches for lower electronic states (168 atoms): 173 s on one H200.", "DD-r²SCAN relaxation of the perfect supercell, and band edges in the primitive cell, in our DFT code (168 atoms): 17 s on one H200.", "HISS in our DFT code: both charges' relaxations, the points of both curves, and the searches for lower electronic states (168 atoms): 196 s on one H200.", "HISS relaxation of the perfect supercell, and band edges in the primitive cell, in our DFT code (168 atoms): 37 s on one H200.", "r²SCAN in our DFT code: both charges' relaxations, the points of both curves, and the searches for lower electronic states (168 atoms): 348 s on 32 vCPUs (AMD EPYC).", "r²SCAN relaxation of the perfect supercell, and band edges in the primitive cell, in our DFT code (168 atoms): 12 s on 32 vCPUs (AMD EPYC)."]}